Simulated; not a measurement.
{"formula": "MnS2", "space_group": "P2_1/c", "property": "Bader charges", "method": {"name": "r²SCAN, with Bader's analysis of the density", "program": "our DFT code", "known_error": "In our tests on over 100 crystals, our DFT code's and VASP's mean charges of an element differed by 0.01 e in the median, and by about 0.3 e at most, in perchlorates, where our DFT code's match a calculation with all the electrons."}, "notes": ["A Bader charge is not an oxidation state: in a salt it's usually smaller, and in an alloy it also counts how the atoms share the space.", "Our own script averages the atoms' charges, and gives any maximum of the density on a bond between two like atoms of a non-metal or metalloid to those atoms."], "structure": {"cell": {"a": 5.602, "b": 5.53, "c": 5.636, "beta": 111.47}, "sites": [["Mn", "4e", 0.2245, 0.0019, 0.2132], ["S", "4e", 0.1539, 0.133, 0.8286], ["S", "4e", 0.3487, 0.6253, 0.1329]], "relaxed_in": "r²SCAN", "starting_structure": "a calculated one from the Open Quantum Materials Database"}, "values": {"mean_charges_e": {"Mn": 0.95, "S": -0.47}, "mean_basin_volumes_Å3": {"Mn": 8.9, "S": 15.9}}, "ground_state": {"method": "r²SCAN", "program": "our DFT code", "energy_above_hull_meV_per_atom": 237, "magnetic_order": "none"}, "notes_on_the_results": {"notes": ["The remaining notes are on the crystal's structure and ground state.", "The crystal lies 237 meV per atom above another structure of this formula, one built by analogy with a form of VS₂, in space group P-3m1.", "Another structure of this formula, one from the Materials Project in space group Pa-3, lies 173 meV per atom below the crystal.", "At its size, the gap in r²SCAN is typically 20 to 40% too narrow, by our tests, and can be under half the real one."]}, "run_times": {"this_property": ["Our DFT code, r²SCAN single point with Bader charges (12 atoms, 252 k-points): 44 s on 4 vCPUs (Intel Xeon)."]}}